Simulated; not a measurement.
{"formula": "CsScCl4", "space_group": "Pbcn", "property": "band gap", "method": {"name": "HSE06, without phonons or spin–orbit coupling, but for the values that name the coupling", "program": "dft"}, "notes": ["Coordinates of k are in the reciprocal axes of the conventional cell."], "values": {"band_gap_eV": 5.61, "gap_type": "direct", "valence_top_at": "Γ", "conduction_bottom_at": "Γ", "least_direct_gap_eV": 5.61, "band_gap_with_spin_orbit_eV": 5.6}, "structure": {"cell": {"a": 7.825, "b": 17.123, "c": 6.396}, "sites": [["Cs", "4c", 0, 0.1652, 0.25], ["Sc", "4c", 0, 0.435, 0.25], ["Cl", "8d", 0.1745, 0.4553, 0.5762], ["Cl", "8d", 0.2031, 0.3388, 0.1371]], "relaxed_in": "r²SCAN+rVV10", "starting_structure": "a guess, made by putting other elements into another crystal's structure, and relaxing or resizing it with learned potentials"}, "ground_state": {"method": "r²SCAN+rVV10", "program": "dft", "energy_above_hull_meV_per_atom": 62, "band_gap_eV": 4.47, "magnetic_order": "none"}, "notes_on_the_results": {"notes": ["The conduction bands are as low at the zone-boundary point k = (0, 0, 0.5), to within 0.01 eV.", "The gap with spin–orbit coupling is HSE06's, less the 0.01 eV that the coupling takes from the gap in r²SCAN on this structure."], "on_the_method": {"known_error": "In our tests on ten ionic halides to which it gave 4 to 6 eV, HSE06 was 1.1 to 2.6 eV narrower than the measured band gap."}}, "run_times": {"this_property": ["HSE06 single point with band energies (24 atoms, 8 k-points, bands at 4 k-points): 44 s on 32 vCPUs (Intel Xeon).", "r²SCAN single point (24 atoms, 12 k-points): 18 s on 4 vCPUs (Intel Xeon).", "r²SCAN single point (24 atoms, 48 k-points): 19 s on 16 vCPUs (Intel Xeon).", "r²SCAN single point with band energies (24 atoms, 12 k-points, bands at 22 k-points): 23 s on 16 vCPUs (Intel Xeon).", "r²SCAN single point with band energies (24 atoms, 12 k-points, bands at 4 k-points): 24 s on 4 vCPUs (Intel Xeon).", "r²SCAN+SOC single point with band energies (24 atoms, 12 k-points, with a search for the band edges over many further k-points): 37 s on 16 vCPUs (Intel Xeon).", "Together these used 47 vCPU-minutes.", "Of these, the runs added for a study of the band edges with spin–orbit coupling (methods run: r²SCAN, r²SCAN+SOC) used 24 vCPU-minutes.", "A calculation may also rest on runs that weren't added for it."]}}